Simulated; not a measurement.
{"fragment": "MoF6", "formula": "MoF6", "covered_by": "Zn*, 16 in the cell, or 14.3 a nm²", "face": "Mo(110)", "about": "Part of a network of reactions for the thermal atomic layer deposition of Mo on itself. The slab was cut from the crystal at rev-vdW-DF2's lattice (a = 3.149 Å), and is 6.7 Å thick, with its lowest 50% of atoms held. In rev-vdW-DF2's tests of this slab with Cl, CO and an adatom, a finer k-mesh than the energies' moved an energy of adsorption by up to 0.03 eV (1.5%), a wider cell (where the site was the same) by 0.02 eV (0.8%), and more held layers by 0.02 eV (0.9%), where the percentages are of those energies' mean size. ", "method": "Plane-wave PAW DFT in our DFT code. rev-vdW-DF2 made the structures and vibrations, from starts that learned potentials proposed, and r²SCAN+rVV10, optB88-vdW and RPBE are single points on those structures. optB88-vdW is close kin to rev-vdW-DF2, so their agreement shows little. RPBE has no dispersion, so it binds large fragments too weakly, to the slab and to each other. A star marks what is adsorbed. Energies are electronic, with no zero-point energy unless they say so. PET-MAD ran with D3 dispersion. The slab is Mo64, with its lowest 32 atoms held, in a cell of 1.12 nm² by 27.5 Å, with a dipole correction. Its k-mesh is 2×2 shifted for structures and 3×3 for energies, which are extrapolated from a Gaussian smearing of 0.2 eV. Each energy had a search for lower electronic states. rev-vdW-DF2's also tested for a magnet, and the other methods have spin only where it found one. In a bond or a structure the slab's atoms are marked (s) and the layer's (l), and z is from the slab's highest atom under the layer alone. Atoms count as bonded within 1.22 times the sum of their covalent radii plus 0.1 Å, and hollows of different stacking aren't told apart. Wavenumbers are with the slab held still, so by the reduced mass the stretch of a bond to one of its atoms is too low, by up to about half where that atom is much the lighter. The layer is held still too, so the stretch of a heavy atom's bond to one of its light atoms can be several times too low. The layer serves as the surface. Its atoms stay near their places in the lowest arrangement found in which all touch the slab, and none of the slab's moves by over about 1.8 Å. Each energy is taken against that layer alone. Whatever the equation names is added to the whole layer. Whether such a layer would form, or last at a process's temperature, isn't tested here.", "the_layer_alone_in_rev-vdW-DF2": {"copies_by_their_bonds": {"Zn to 4 Mo": 16}, "contacts_of_bonding_length_between_copies": {"Zn–Zn": 32}}, "known_errors": ["Against 9 binding energies of H, O and small molecules on Ru, Rh and Ir, derived from measurements, the mean absolute error was 0.33 eV (29% of the mean size) in rev-vdW-DF2, 0.49 (43%) in r²SCAN+rVV10, 0.33 (29%) in optB88-vdW and 0.29 (25%) in RPBE. In rev-vdW-DF2, all of them were too strong. RPBE's error is mostly that of NH₃ and two alkanes, which it binds too weakly or not at all. In rev-vdW-DF2, 7 differences between them of over 0.2 eV (0.61 on average) were 25% off, and 100% had the right sign. So rev-vdW-DF2 missed our pass mark (0.2 eV and 25%, with differences under 50% off and 85% right in sign). Trends between faces are barely tested. No measured case had a halogen, a precursor or a large ligand, or was on Mo or a compound.", "In all 26 whole reactions that were checked against tabulated enthalpies (of metal halides, carbonyls and RuO₄), all four methods put the way from the gaseous precursor to the film too far uphill, by a mean 1.6 to 1.9 eV a molecule (47% to 57% of the mean size). Their spread doesn't show this error, and how it's shared among the steps is unknown.", "That check is of clean faces. Among spectators only two values were checked, water's binding among O on Ru and CO's barrier to burning among O on Rh (with 0.44 of a layer, against the measured 0.5), and the mean absolute error was 0.18 eV (20% of the mean size) in rev-vdW-DF2, 0.33 (37%) in r²SCAN+rVV10, 0.18 (21%) in optB88-vdW and 0.27 (30%) in RPBE. These are too few for a pass.", "A lower arrangement may exist. A fragment that is no step's reactant has seldom had such a start.", "Of 161 random states and tops on covered faces, a search twice as long from another seed found one lower by over 0.1 eV for 29 (18%), by 1.12 eV at most, and only a higher one for 25. It found one for 1 of the 2 that had none.", "In 14 random cases with no spin in the narrower cells, VASP's r²SCAN+rVV10 gave the saddles' heights over their two ends within 0.008 eV of this program's on average (1.0% of their mean size), and 0.04 eV at worst."], "search": "The learned potential PET-MAD relaxed 112 starts, and then 96 changes to the lowest. The starts brought the free molecule down onto the layer, so a lower form may lie behind a barrier. Another learned potential relaxed the lowest again, with more starts. DFT relaxed 4 of the proposed structures.", "reaction": "MoF6(g) → MoF6*", "its_energy_eV": {"covered": {"rev-vdW-DF2": -1.6, "r²SCAN+rVV10": -2.36, "optB88-vdW": -1.82, "RPBE": -0.85, "range": "1.51 eV, 91% of their mean size (0.76 eV without RPBE)", "signs": "agree"}, "clean": {"rev-vdW-DF2": -2.59, "r²SCAN+rVV10": -3.37, "optB88-vdW": -2.81, "RPBE": -1.46}}, "rise_from_the_clean_face_eV": {"rev-vdW-DF2": 1.0, "r²SCAN+rVV10": 1.01, "optB88-vdW": 0.99, "RPBE": 0.61, "range": "0.40 eV, 44% of their mean size (0.02 eV without RPBE)", "signs": "agree"}, "in_rev-vdW-DF2": {"bonded": "F to 1 Zn (×3)", "bonded_on_the_clean_face": "Mo to 2 Mo; F to 1 Mo (×4)", "bonds_to_the_slab_Å": {"F2–Zn(l)": [2.04], "F5–Zn(l)": [2.04], "F6–Zn(l)": [2.05]}, "own_bonds_Å": {"Mo1–F2": 2.02, "Mo1–F3": 1.86, "Mo1–F4": 1.86, "Mo1–F5": 2.02, "Mo1–F6": 2.0, "Mo1–F7": 1.85}, "bader_charge_e": -1.17, "bader_charges_e": {"Mo1": 2.65, "F2": -0.71, "F3": -0.56, "F4": -0.57, "F5": -0.71, "F6": -0.7, "F7": -0.56}, "work_function_eV": {"the_layer_alone": 4.59, "with_it": 5.75}, "moment_of_the_cell_μB": 1.34, "wavenumbers_cm-1": "29 33 35 39 54 103 107 125 136 196 208 232 260 265 276 376 390 425 602 632 666", "structure_Å": "Mo1 0.00 0.00 5.50; F2 -0.22 -1.54 4.21; F3 0.11 1.57 6.49; F4 -1.42 -0.63 6.53; F5 1.39 0.70 4.21; F6 -1.27 0.89 4.23; F7 1.35 -0.98 6.31; Zn(l) -0.38 -1.74 2.19; Zn(l) 1.52 0.94 2.19; Zn(l) -1.34 0.95 2.18"}, "run_times": ["a search for a fragment's layers with the learned potential PET-MAD (89 atoms): 1,170 s on 16 vCPUs (AMD EPYC).", "anneals by molecular dynamics, and relaxations with a learned potential, and not DFT (80 atoms): 114 s on one shared H100.", "relaxations with a learned potential, and not DFT, 2 runs (80 to 87 atoms): 1 to 19 s each on one shared H100.", "rev-vdW-DF2 relaxation of a slab in our DFT code, 5 runs (80 to 87 atoms): 41 to 1,306 s each on 16 vCPUs (AMD EPYC, Intel Xeon).", "rev-vdW-DF2 single point on a slab in our DFT code, with a search for lower electronic states, 4 runs (80 to 87 atoms): 30 to 719 s each on 16 vCPUs (AMD EPYC).", "a search for a fragment's poses with the learned potential PET-MAD (87 atoms): 652 s on 16 vCPUs (AMD EPYC).", "r²SCAN+rVV10 single point on a slab in our DFT code, with a search for lower electronic states, 2 runs (80 to 87 atoms): 274 to 1,219 s each on 16 vCPUs (AMD EPYC, Intel Xeon).", "optB88-vdW single point on a slab in our DFT code, with a search for lower electronic states, 2 runs (80 to 87 atoms): 66 to 439 s each on 16 vCPUs (AMD EPYC, Intel Xeon).", "RPBE single point on a slab in our DFT code, with a search for lower electronic states, 2 runs (80 to 87 atoms): 69 to 1,474 s each on 16 vCPUs (AMD EPYC, Intel Xeon).", "rev-vdW-DF2 force constants of an adsorbate by finite differences in our DFT code, 2 runs (87 atoms): 702 to 914 s each on 16 vCPUs (AMD EPYC, Intel Xeon)."]}